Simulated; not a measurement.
{"formula": "CdC7H2O6·3H2O", "space_group": "P1", "property": "electric field gradients and quadrupole couplings", "method": {"name": "r²SCAN", "program": "dft", "known_error": "In our tests on 74 crystals, 83 quadrupole couplings of various elements lay typically 10% from the measured ones, and within 25% four times in five, though small ones can be far off."}, "notes": ["The gradients are for atoms at rest. Vzz is the tensor's principal value of largest size. A coupling is the size of eQVzz/h, for the isotope's tabulated quadrupole moment Q (Stone, IAEA, INDC(NDS)-0833, 2021). A site's number counts its element's sites in the structure's order.", "Our tests had no ²H. Where water or a CH₃, NH₃ or NH₄ group turns, a measured coupling is an average, and can be far smaller.", "The remaining notes are on the crystal's structure and ground state.", "The gap in r²SCAN is typically 20 to 30% too narrow, by our tests."], "caution": "Some of these results are doubtful; see the notes after them.", "structure": {"cell": {"a": 5.35, "b": 6.273, "c": 8.14, "alpha": 97.94, "beta": 105.17, "gamma": 110.21}, "sites": [["Cd", "1a", -0.007, -0.0023, -0.0055], ["H", "1a", 0.0272, 0.4537, 0.5023], ["H", "1a", 0.0797, 0.4461, 0.9478], ["H", "1a", 0.3439, 0.1763, 0.7416], ["H", "1a", 0.3877, 0.1772, 0.559], ["H", "1a", 0.3712, 0.755, 0.8259], ["H", "1a", 0.4959, 0.5662, 0.7884], ["H", "1a", 0.6671, 0.9651, 0.5878], ["H", "1a", 0.7989, 0.292, 0.7973], ["C", "1a", 0.2953, 0.8219, 0.2544], ["C", "1a", 0.5007, 0.724, 0.3416], ["C", "1a", 0.6772, 0.8168, 0.5097], ["C", "1a", 0.6815, 0.2567, 0.1595], ["C", "1a", 0.6944, 0.4524, 0.2962], ["C", "1a", 0.8804, 0.5347, 0.4622], ["C", "1a", 0.8811, 0.7252, 0.5816], ["O", "1a", 0.0524, 0.8097, 0.7366], ["O", "1a", 0.1384, 0.7182, 0.097], ["O", "1a", 0.3001, 1.0039, 0.3409], ["O", "1a", 0.4566, 0.2694, 0.681], ["O", "1a", 0.4712, 0.1684, 0.0223], ["O", "1a", 0.504, 0.5416, 0.2355], ["O", "1a", 0.5422, 0.7238, 0.8559], ["O", "1a", 0.8911, 0.2033, 0.1984], ["O", "1a", 0.9878, 0.2983, 0.8562]], "relaxed_in": "r²SCAN", "starting_structure": "a measured one from the Crystallography Open Database"}, "values": {"sites": {"Cd": {"Vzz_1e21_V_per_m2": -4.21, "asymmetry": 0.98}, "H1": {"Vzz_1e21_V_per_m2": 2.87, "asymmetry": 0.05, "isotope": "2H", "quadrupole_coupling_size_MHz": 0.198, "highest_NQR_line_MHz": 0.151}, "H2": {"Vzz_1e21_V_per_m2": 3.47, "asymmetry": 0.11, "isotope": "2H", "quadrupole_coupling_size_MHz": 0.24, "highest_NQR_line_MHz": 0.187}, "H3": {"Vzz_1e21_V_per_m2": 4.04, "asymmetry": 0.1, "isotope": "2H", "quadrupole_coupling_size_MHz": 0.279, "highest_NQR_line_MHz": 0.216}, "H4": {"Vzz_1e21_V_per_m2": 3.45, "asymmetry": 0.12, "isotope": "2H", "quadrupole_coupling_size_MHz": 0.238, "highest_NQR_line_MHz": 0.186}, "H5": {"Vzz_1e21_V_per_m2": 3.53, "asymmetry": 0.13, "isotope": "2H", "quadrupole_coupling_size_MHz": 0.244, "highest_NQR_line_MHz": 0.191}, "H6": {"Vzz_1e21_V_per_m2": 3.64, "asymmetry": 0.13, "isotope": "2H", "quadrupole_coupling_size_MHz": 0.252, "highest_NQR_line_MHz": 0.197}, "H7": {"Vzz_1e21_V_per_m2": 2.94, "asymmetry": 0.05, "isotope": "2H", "quadrupole_coupling_size_MHz": 0.203, "highest_NQR_line_MHz": 0.155}, "H8": {"Vzz_1e21_V_per_m2": 3.3, "asymmetry": 0.13, "isotope": "2H", "quadrupole_coupling_size_MHz": 0.228, "highest_NQR_line_MHz": 0.179}, "C1": {"Vzz_1e21_V_per_m2": 3.26, "asymmetry": 0.13}, "C2": {"Vzz_1e21_V_per_m2": -3.88, "asymmetry": 0.19}, "C3": {"Vzz_1e21_V_per_m2": 2.62, "asymmetry": 0.18}, "C4": {"Vzz_1e21_V_per_m2": 3.32, "asymmetry": 0.03}, "C5": {"Vzz_1e21_V_per_m2": -4.08, "asymmetry": 0.1}, "C6": {"Vzz_1e21_V_per_m2": 2.42, "asymmetry": 0.17}, "C7": {"Vzz_1e21_V_per_m2": 4.08, "asymmetry": 0.48}, "O1": {"Vzz_1e21_V_per_m2": -13.9, "asymmetry": 0.5, "Vzz_axis": "at 89° to its shortest bond (to C)", "isotope": "17O", "quadrupole_coupling_size_MHz": 8.59, "highest_NQR_line_MHz": 2.47}, "O2": {"Vzz_1e21_V_per_m2": -10.5, "asymmetry": 0.85, "Vzz_axis": "at 85° to its shortest bond (to C)", "isotope": "17O", "quadrupole_coupling_size_MHz": 6.5, "highest_NQR_line_MHz": 1.76}, "O3": {"Vzz_1e21_V_per_m2": -13.2, "asymmetry": 0.43, "Vzz_axis": "at 90° to its shortest bond (to C)", "isotope": "17O", "quadrupole_coupling_size_MHz": 8.15, "highest_NQR_line_MHz": 2.36}, "O4": {"Vzz_1e21_V_per_m2": -13.3, "asymmetry": 0.85, "Vzz_axis": "at 89° to the line to its nearest atom, an H", "isotope": "17O", "quadrupole_coupling_size_MHz": 8.25, "highest_NQR_line_MHz": 2.24}, "O5": {"Vzz_1e21_V_per_m2": -13.7, "asymmetry": 0.47, "Vzz_axis": "at 89° to its shortest bond (to C)", "isotope": "17O", "quadrupole_coupling_size_MHz": 8.47, "highest_NQR_line_MHz": 2.44}, "O6": {"Vzz_1e21_V_per_m2": 14.4, "asymmetry": 0.13, "Vzz_axis": "at 30° to its shortest bond (to C)", "isotope": "17O", "quadrupole_coupling_size_MHz": 8.91, "highest_NQR_line_MHz": 2.67}, "O7": {"Vzz_1e21_V_per_m2": -15.1, "asymmetry": 0.62, "Vzz_axis": "at 88° to the line to its nearest atom, an H", "isotope": "17O", "quadrupole_coupling_size_MHz": 9.32, "highest_NQR_line_MHz": 2.63}, "O8": {"Vzz_1e21_V_per_m2": -11.7, "asymmetry": 0.65, "Vzz_axis": "at 83° to its shortest bond (to C)", "isotope": "17O", "quadrupole_coupling_size_MHz": 7.22, "highest_NQR_line_MHz": 2.03}, "O9": {"Vzz_1e21_V_per_m2": -12.5, "asymmetry": 0.8, "Vzz_axis": "at 84° to the line to its nearest atom, an H", "isotope": "17O", "quadrupole_coupling_size_MHz": 7.73, "highest_NQR_line_MHz": 2.11}}}, "ground_state": {"method": "r²SCAN", "program": "dft", "energy_above_hull_meV_per_atom": 148, "magnetic_order": "none"}, "notes_on_the_results": {"notes": ["By Löwdin's projections, O1's p orbital along the axis of Vzz holds 1.84 electrons, and the two across it 1.50 each on average; O6's p orbital along the axis of Vzz holds 1.27 electrons, and the two across it 1.66 each on average; O7's p orbital along the axis of Vzz holds 1.97 electrons, and the two across it 1.59 each on average. These counts move charge from anions to cations, so they compare only between sites with like neighbours, and to about 0.03 electron. In our tests such counts followed large changes of a gradient, but not always those of about 10%.", "Where the asymmetry is near 1, Vzz's sign and axis say little."]}, "run_times": {"this_property": ["r²SCAN single point with electric field gradients (25 atoms, 168 k-points): 20 s on 16 vCPUs (AMD EPYC).", "r²SCAN single point (25 atoms, 168 k-points): 22 s on 16 vCPUs (AMD EPYC).", "Together these used 11 vCPU-minutes."]}}